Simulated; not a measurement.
{"formula": "Li0.25Ag0.75TaO3", "space_group": "R3c", "property": "random alloy", "of": {"alloy": "Li1-xAgxTaO3", "x": 0.75}, "method": {"name": "r²SCAN on a special quasirandom cell of 120 atoms, at 0 K and without the entropy of mixing; the gap is HSE06's without spin–orbit coupling, self-consistent on one k-point, plus what a dense mesh adds in the end members, and with degenerate band edges averaged", "program": "The DFT code, and icet 4.0 for the arrangement", "known_error": "In our tests on 25 oxides of early transition metals to which it gave 2 to 4 eV, HSE06 missed the measured gap, mostly an edge of absorption, by 0.4 eV on average, and was usually too wide."}, "notes": ["A point with no name holds a band edge of an end member, and in the alloy may lie on a valley's slope.", "The gap with spin–orbit coupling is HSE06's, less the 0.05 eV that the coupling takes from the end members' gaps in r²SCAN, in proportion.", "In our tests two codes' mixing energies differed by up to 1.3 meV per atom, which here would be 0.03 eV in the interaction parameter.", "The formation energy is relative to fcc Ag, bcc Li, bcc Ta and O₂ molecules.", "Our list of phases has no other structure of this formula, so none was compared.", "Coordinates of k are in the reciprocal axes of the conventional cell."], "structure": {"cell": {"a": 5.466, "c": 13.799}, "sites": [[{"Li": 0.25, "Ag": 0.75}, "6a", 0, 0, 0], ["Ta", "6a", 0, 0, 0.2423], ["O", "18b", 0.099, 0.3367, 0.317]], "relaxed_in": "r²SCAN", "starting_structure": "one between the relaxed LiTaO3 and AgTaO3, both begun in the structure of LiTaO3, which is a measured one from the Crystallography Open Database"}, "values": {"band_gap_eV": 3.71, "band_gap_with_spin_orbit_eV": 3.66, "gap_type": "indirect", "valence_top_at": "near k = (0.53, 0, 0.11)", "conduction_bottom_at": "zone-boundary point k = (0, 0.5, 1)", "least_direct_gap_eV": 3.83, "gaps_to_the_conduction_edge_at_other_points_eV": {"Γ": 3.87, "near k = (0.01, 0.03, 0.47)": 4.11}, "bowing_at_this_x_eV": null, "end_members_gaps_in_this_structure_eV": {"LiTaO3": 5.43}, "mixing_energy_meV_per_atom": 16.9, "interaction_parameter_eV_per_shared_site": 0.45, "formation_energy_eV_per_atom": -2.393, "density_g_per_cm3": 8.69, "volume_Å3_per_atom": 11.9, "volume_above_vegards_law_percent": 1.7}, "ground_state": {"method": "r²SCAN", "program": "dft", "energy_above_hull_meV_per_atom": 17}, "notes_on_the_results": {"notes": ["The bowing has no value, since the end members' structures differ too much. Taken as they stand, the gaps would give 1.60 eV.", "That figure is of the gap from near k = (0.53, 0, 0.11) to zone-boundary point k = (0, 0.5, 1), which is 5.68 eV in LiTaO3 and 3.45 in AgTaO3.", "In the form that it relaxes to, AgTaO3 has a gap of 3.45 eV.", "AgTaO3 relaxes far from this structure, into space group R-3c, and the mixing energy and Vegard's law are taken from that form.", "The structure is the supercell's average, in LiTaO3's symmetry, and the atoms lie up to 0.50 Å from its sites. A learned potential took the relaxation's first steps, and DFT finished it."]}, "run_times": {"this_property": ["r²SCAN single point, 7 runs (10 atoms): from 5 s (432 k-points) to 10 s (96 k-points) on 4 vCPUs, summing to 51 s.", "r²SCAN relaxation, 4 runs (10 atoms): from 4 s (108 k-points, 5 steps) to 12 s (108 k-points, 6 steps) on 4 vCPUs (AMD EPYC), summing to 34 s.", "r²SCAN relaxation, 2 runs: 6 s (10 atoms, 7×7×7 k-mesh, 2 steps) and 1.9 min (120 atoms, 2×2×2 k-mesh, 7 steps) on 16 vCPUs (AMD EPYC).", "r²SCAN single point with band energies, 7 runs (10 atoms): from 6 s (12 k-points, bands at 6 k-points) to 17 s (108 k-points, bands at 66 k-points) on 4 vCPUs, summing to 67 s.", "r²SCAN single point with band energies (120 atoms, 1 k-point, bands at 25 k-points): 1.9 min on 16 vCPUs (AMD EPYC).", "r²SCAN+SOC single point with band energies, 3 runs (10 atoms): from 9 s to 15 s (both of those: 12 k-points, bands at 6 k-points) on 4 vCPUs, summing to 35 s.", "r²SCAN+SOC single point with band energies (10 atoms, 4×4×4 k-mesh, with a search for the band edges over many further k-points): 6 s on 16 vCPUs (AMD EPYC).", "The learned potential PET-MAD, first guess at the structure, which DFT may not use (10 atoms): 18 s on 4 vCPUs (AMD EPYC).", "The learned potential PET-MAD, relaxations of the shaken end members, with the choice of their supercell (120 atoms): 76 s on 4 vCPUs (AMD EPYC).", "HSE06 single point with band energies, 4 runs (10 atoms, bands at 6 k-points): from 12 s (12 k-points) to 20 s (4×4×4 k-mesh) on 16 vCPUs (AMD EPYC), summing to 60 s.", "icet and the learned potential PET-MAD, search for a special quasirandom structure, and its relaxation to start DFT from (120 atoms): 2.1 min on 4 vCPUs (AMD EPYC).", "HSE06 single point with unfolded bands (120 atoms, 1 k-point, bands at 6 k-points): 58 min on 16 vCPUs (AMD EPYC).", "Together these used 17 vCPU-hours.", "Of these, the runs added for a random alloy's supercell (methods run: r²SCAN, a learned potential, HSE06, r²SCAN+SOC) used 17 vCPU-hours.", "A calculation may also rest on runs that weren't added for it.", "Its runs, timed or not, include those on its pure end members."]}}